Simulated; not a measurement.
{"property": "formation energy and charge levels of a defect in a 2D semiconductor or insulator", "host": "monolayer SnS₂ (1T)", "formula": "SnS2", "defect": "an interstitial of Li inside the layer", "symbol": "Li_i", "series": ["Interstitials in monolayer SnS₂, with what is put in changing", "Monolayers with Li as an interstitial, with the host changing"], "method": "Plane-wave PAW DFT, on a free-standing monolayer that repeats only in its plane, with no symmetry and no vibrations. r²SCAN+rVV10 made 8 rough relaxations in a cell of 36 sites at one k-point, from different sites, and from the lowest neutral shapes among 120 relaxations in a learned potential. The search had no starts from the learned potential PET-MAD. In 3,051 other cases its starts gave a neutral form over 0.1 eV (4% of a typical gap) below the other first starts' in 1.0%, and such a form of another defect in 2.4%. That test covered only neutral states.", "no_result": "No interstitial was found, since from every start the neutral atom came out of the layer or displaced another. In the lowest of their ends: One Li lies 1.18 Å beyond the sheet's outer plane of atoms, in line with a site of Sn along the normal, with 3 S at 2.44 Å and 1 Sn at 2.94 Å.", "run_times": ["r²SCAN+rVV10 single point (36 atoms): 12 s on 4 vCPUs (AMD EPYC).", "r²SCAN+rVV10 rough relaxations of the search, up to eight in turn, in the DFT code, 2 runs (37 atoms): 191 to 707 s each on 4 vCPUs (AMD EPYC 9755).", "relaxations with a learned potential, and not DFT (37 atoms): 12 s on one shared H100."]}